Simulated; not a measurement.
{"formula": "KReF6", "space_group": "R-3m", "property": "band gap", "method": {"name": "HSE06, without phonons or spin–orbit coupling", "program": "dft", "known_error": "In our one test on a magnet of a 4d or 5d metal HSE06's gap was about 2 eV wider than the measured one, and in 44 magnetic insulators of 3d metals it missed by 0.7 eV on average."}, "notes": ["Spin–orbit coupling, which is left out, may change this gap.", "Coordinates of k are in the reciprocal axes of the conventional cell.", "The remaining notes are on the crystal's structure and ground state.", "The magnetic orders were compared without spin–orbit coupling, which is strong on Re, and can change which is lowest.", "r²SCAN can choose the wrong magnetic order, or give one to a crystal that really has none."], "caution": "The crystal's structure or ground state is in some doubt; see the notes after the results.", "structure": {"cell": {"a": 7.534, "c": 7.429}, "sites": [["K", "3a", 0, 0, 0], ["Re", "3b", 0, 0, 0.5], ["F", "18h", 0.1161, 0.8839, 0.6523]], "relaxed_in": "r²SCAN", "starting_structure": "a calculated one from the Alexandria database"}, "values": {"band_gap_eV": 1.79, "gap_type": "direct", "valence_top_at": "zone-boundary point k = (0.5, 0.5, 0)", "conduction_bottom_at": "zone-boundary point k = (0.5, 0.5, 0)", "least_direct_gap_eV": 1.79, "band_gap_with_spin_orbit_eV": null}, "ground_state": {"method": "r²SCAN", "program": "dft", "energy_above_hull_meV_per_atom": 0, "band_gap_eV": 0.31, "band_gap_with_spin_orbit_eV": 0.35, "magnetic_order": "ferromagnetic", "kind_of_order_is_decided_in_this_method": false}, "notes_on_the_results": {"notes": ["Both edges belong to the majority spin.", "HSE06 with spin–orbit coupling isn't set up here for magnets. The change that the coupling makes in r²SCAN would leave a gap of 1.84 eV, but what it does to this partly filled shell there needn't hold in HSE06.", "The remaining notes are on the crystal's structure and ground state.", "The magnetic order is undecided, since the lowest states are too close to rank with confidence.", "A distortion to a lower symmetry strains the crystal by up to 2.2% and shifts atoms by up to 0.03 Å, which is averaged out in the structure that is given."]}, "run_times": {"this_property": ["HSE06 single point with band energies (8 atoms, 75 k-points, bands at 5 k-points, spin-polarised): 15 s on 16 vCPUs (AMD EPYC)."]}}